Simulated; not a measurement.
{"material": "amorphous SiO₂/largely crystalline HfO₂ with an oxide layer of 50% Ba and 50% In", "family": "dipole layers between amorphous silica and largely crystalline hafnia", "design": {"dopant": "In", "codopant": "Ba", "share": 50}, "added_cations_1e14_per_cm2": {"Ba": 3.63, "In": 3.63}, "method": "Learned potentials made this structure. NEP89 quenched the two films, and PET-MAD relaxed them, and then, with every mass set to 25 u, melted the middle of the stack at 5000 K, held it at 3200 K for 4.5 ps, cooled it to 1400 K in 9 ps and then to 100 K, and relaxed it. r²SCAN at 500 eV (PAW, Γ point, dipole correction) then relaxed it for up to 12 steps, towards 0.12 eV/Å. Atoms tagged 0 stayed where the potentials put them, and those tagged 2 moved as one body. The undoped stacks' and crystalline oxides' values were calculated beforehand in the DFT code, with the same PAW files. A threshold shift is the vacuum step of a blank, which is the same stack with a layer of HfO₂, less this stack's.", "check_against_measurements": "This method missed its check: for six elements, differences between mean shifts were 0.32 V off, where 0.25 was allowed and predicting no change gives 0.44. That supports a large change's direction, and not its size. The other quantities are unchecked. No measured shift was compared for Ba. No measured shift was compared for In.", "limits": "There is no silicon channel, gate metal or fixed charge, and the layer was put at the interface by hand. The potentials have no explicit long-range electrostatics. PET-MAD's energies favour large dipoles more than r²SCAN's do, so it probably exaggerates differences between layers. The slab's free faces can set its gap. The melt's height is fixed by an assumed volume for each oxide, which the added thickness mostly repeats.", "note": "This is one small glass. Its step scatters from glass to glass by 0.6 to 1.2 V, depending on the layer, so only the mean of many is a prediction. A state's shares are as the DFT code divides it among the atoms, and another division would give other shares.", "zero_of_the_shifts": "The blank only adds HfO₂ to HfO₂, which should shift nothing, yet its vacuum step lies 0.26 ± 0.05 V from that of the stack with no layer, for an unknown cause. So the zero of these shifts is unsure by about that much, and those from the blank were mostly more negative than the measured ones.", "threshold_shift_of_all_cells_V": {"mean": -0.942, "standard_error": 0.076, "cells": 127, "mean_from_the_stack_with_no_layer": -0.672}, "r2SCAN": {"vacuum_step_hafnia_less_silica_eV": -0.534, "slab_gap_eV": 2.77, "highest_filled_state_shares": {"O": 0.94, "Si": 0.01, "Hf": 0.0, "Ba": 0.03, "In": 0.02}, "lowest_empty_state_shares": {"O": 0.59, "Si": 0.03, "Hf": 0.05, "Ba": 0.04, "In": 0.29}, "threshold_shift_V": -1.01, "largest_force_left_eV_per_angstrom": 0.115, "dopants": {"Ba": {"effective_coordination_number": 5.57, "oxygen_bond_angstrom": 2.693, "share_of_its_oxygens_on_Si": 0.52, "share_of_its_oxygens_on_Hf": 0.38}, "In": {"effective_coordination_number": 4.3, "oxygen_bond_angstrom": 2.105, "share_of_its_oxygens_on_Si": 0.31, "share_of_its_oxygens_on_Hf": 0.56}}, "Si_O_Si_bridges": 44, "oxygens_on_one_Si": 8, "O_O_bonds": 0}, "structure_from_the_learned_potentials": {"cell_angstrom": [10.5, 10.5, 29.0], "elements": "O Si Si Si O O O Si O O O O O O O Si O O Si Si O O Si O O Si O O Si O Si O Si O Si O O O Si O O O O O Si Si O O O Si O O O O Si O O Si O O O O O Si O Si O Si Si Si O O O O O Hf O Hf O O Hf Hf Hf Hf Hf O O O Hf O O O O Hf O Hf O O O O O O O O O O O O O Hf O Hf Hf O Hf Hf O O O O Hf Hf O O O Hf O O Hf O Hf Hf Hf O O O Hf O O O O Hf O O O O O Ba In In O O O O Ba Ba In Ba O O O In", "tags": "111010100110101011000100100011101000011111101111011010101000010100111010111121111111212121222221221212221222122122211111211122211122221122122121111111111111111111", "positions_angstrom": [[2.822, 7.246, 11.75], [6.74, 9.188, 10.433], [1.774, 8.559, 11.701], [6.634, 8.382, 7.38], [7.142, 4.066, 14.847], [3.826, 2.789, 8.695], [7.718, 7.971, 10.85], [9.465, 2.589, 8.148], [0.504, 2.255, 7.684], [9.488, 8.143, 15.111], [0.778, 8.266, 10.414], [0.215, 10.23, 7.641], [5.312, 8.998, 11.168], [9.564, 5.928, 5.96], [7.407, 0.045, 11.039], [0.152, 10.073, 6.006], [0.607, 2.896, 11.701], [5.591, 3.258, 10.652], [8.408, 1.641, 5.711], [4.251, 2.934, 7.155], [5.741, 6.997, 7.382], [4.698, 0.77, 10.324], [5.97, 5.375, 7.303], [7.142, 5.053, 6.239], [2.411, 4.778, 12.15], [5.689, 0.572, 5.973], [8.088, 7.968, 6.836], [10.138, 7.206, 8.271], [10.45, 1.697, 10.793], [5.044, 1.393, 16.043], [8.225, 6.558, 11.341], [8.391, 1.663, 7.346], [5.838, 4.806, 10.261], [6.766, 9.087, 8.822], [2.854, 0.858, 6.018], [1.548, 0.157, 5.346], [4.211, 0.313, 5.303], [1.061, 0.934, 9.878], [0.297, 6.88, 9.722], [7.783, 1.56, 13.371], [7.026, 5.451, 11.202], [8.644, 6.738, 12.931], [4.357, 5.541, 10.397], [4.683, 4.481, 6.856], [9.78, 7.397, 16.546], [4.332, 10.269, 11.595], [6.911, 7.595, 14.666], [9.368, 2.35, 9.762], [3.076, 2.492, 6.094], [2.159, 3.155, 12.251], [1.643, 5.901, 9.814], [6.43, 4.784, 8.738], [9.6, 6.127, 10.59], [9.149, 4.119, 7.751], [8.291, 7.99, 13.972], [2.651, 0.53, 7.629], [2.778, 9.804, 11.425], [9.586, 7.378, 6.737], [9.504, 0.503, 5.312], [8.792, 3.213, 5.312], [6.974, 1.133, 5.122], [3.097, 2.543, 11.129], [6.045, 9.573, 6.467], [4.347, 2.32, 10.161], [5.433, 1.809, 7.009], [8.686, 4.574, 6.257], [9.754, 0.722, 11.893], [8.216, 0.36, 12.41], [2.837, 5.837, 10.957], [1.196, 0.878, 8.263], [2.313, 2.493, 13.685], [10.424, 8.464, 5.84], [8.509, 2.525, 19.968], [6.578, 2.546, 18.171], [1.429, 2.48, 20.215], [8.22, 6.476, 18.691], [10.136, 1.152, 22.063], [3.118, 3.89, 19.766], [4.875, 7.777, 20.208], [0.86, 7.147, 16.674], [4.873, 1.304, 18.439], [10.189, 3.994, 19.768], [10.076, 9.31, 19.7], [6.578, 9.174, 19.748], [6.636, 4.932, 23.451], [2.917, 5.177, 17.987], [4.887, 8.884, 23.816], [4.906, 2.501, 20.185], [4.887, 7.516, 22.345], [10.129, 5.694, 18.577], [3.131, 3.681, 21.865], [6.635, 6.399, 22.057], [10.139, 3.681, 21.868], [10.135, 4.93, 23.454], [3.134, 1.152, 22.06], [8.249, 1.203, 18.292], [4.883, 3.634, 23.816], [1.388, 8.88, 23.817], [6.625, 5.25, 18.088], [10.135, 6.4, 22.061], [1.252, 7.815, 20.105], [1.388, 3.633, 23.828], [1.385, 0.823, 23.878], [8.385, 0.826, 23.877], [2.855, 9.583, 15.125], [8.382, 6.078, 23.875], [6.643, 3.679, 21.868], [4.887, 0.824, 23.87], [4.836, 5.024, 19.854], [4.886, 2.265, 22.344], [6.643, 8.928, 21.862], [1.492, 1.282, 18.441], [1.385, 7.515, 22.342], [1.384, 6.077, 23.875], [8.386, 7.517, 22.343], [1.497, 6.502, 18.583], [6.55, 10.498, 18.072], [1.477, 5.056, 20.101], [4.9, 10.344, 19.973], [10.171, 0.326, 18.205], [10.136, 10.177, 23.448], [3.168, 9.213, 19.737], [1.4, 10.285, 19.919], [8.278, 5.005, 20.066], [3.137, 6.401, 22.061], [6.638, 10.18, 23.447], [10.138, 8.929, 21.861], [8.321, 10.303, 19.895], [6.611, 3.856, 19.702], [8.378, 7.799, 20.234], [1.385, 2.268, 22.352], [8.388, 2.269, 22.35], [3.135, 10.176, 23.447], [8.391, 3.635, 23.826], [6.513, 7.773, 18.258], [0.991, 8.616, 13.066], [3.134, 4.929, 23.452], [6.639, 1.151, 22.057], [0.26, 3.055, 18.056], [4.887, 6.077, 23.878], [8.389, 8.883, 23.818], [4.82, 6.486, 18.423], [3.135, 8.928, 21.86], [3.19, 7.782, 18.282], [1.75, 1.593, 16.278], [3.218, 0.06, 18.143], [8.318, 9.463, 13.284], [5.237, 9.126, 16.016], [6.863, 2.071, 15.265], [1.615, 3.649, 16.504], [8.481, 1.384, 16.305], [8.637, 6.237, 16.564], [0.928, 4.8, 15.054], [4.634, 0.382, 13.044], [9.454, 4.107, 13.732], [0.294, 10.455, 14.875], [6.655, 5.742, 15.832], [2.434, 6.973, 14.607], [3.214, 2.613, 18.214], [4.828, 6.498, 16.351], [9.452, 8.225, 17.935], [3.401, 1.015, 14.73]]}, "structure_after_r2SCAN": {"cell_angstrom": [10.5, 10.5, 29.0], "elements": "O Si Si Si O O O Si O O O O O O O Si O O Si Si O O Si O O Si O O Si O Si O Si O Si O O O Si O O O O O Si Si O O O Si O O O O Si O O Si O O O O O Si O Si O Si Si Si O O O O O Hf O Hf O O Hf Hf Hf Hf Hf O O O Hf O O O O Hf O Hf O O O O O O O O O O O O O Hf O Hf Hf O Hf Hf O O O O Hf Hf O O O Hf O O Hf O Hf Hf Hf O O O Hf O O O O Hf O O O O O Ba In In O O O O Ba Ba In Ba O O O In", "tags": "111010100110101011000100100011101000011111101111011010101000010100111010111121111111212121222221221212221222122122211111211122211122221122122121111111111111111111", "positions_angstrom": [[2.855, 7.21, 11.658], [6.73, 9.086, 10.419], [1.777, 8.489, 11.644], [6.634, 8.382, 7.38], [6.95, 3.899, 14.617], [3.826, 2.789, 8.695], [7.654, 7.816, 10.786], [9.465, 2.589, 8.148], [0.504, 2.255, 7.684], [9.386, 8.034, 14.963], [0.81, 8.219, 10.337], [0.215, 10.23, 7.641], [5.287, 8.914, 11.122], [9.564, 5.928, 5.96], [7.407, -0.049, 10.954], [0.152, 10.073, 6.006], [0.641, 2.801, 11.771], [5.617, 3.164, 10.617], [8.408, 1.641, 5.711], [4.251, 2.934, 7.155], [5.741, 6.997, 7.382], [4.659, 0.697, 10.245], [5.97, 5.375, 7.303], [7.142, 5.053, 6.239], [2.413, 4.761, 12.086], [5.689, 0.572, 5.973], [8.088, 7.968, 6.836], [10.138, 7.206, 8.271], [10.469, 1.666, 10.795], [4.946, 1.206, 15.895], [8.263, 6.431, 11.259], [8.391, 1.663, 7.346], [5.859, 4.718, 10.26], [6.766, 9.087, 8.822], [2.854, 0.858, 6.018], [1.548, 0.157, 5.346], [4.211, 0.313, 5.303], [1.084, 0.924, 9.872], [0.336, 6.823, 9.676], [7.749, 1.472, 13.245], [7.084, 5.298, 11.185], [8.721, 6.617, 12.821], [4.395, 5.471, 10.389], [4.683, 4.481, 6.856], [9.701, 7.183, 16.314], [4.324, 10.199, 11.527], [6.833, 7.432, 14.382], [9.402, 2.356, 9.766], [3.076, 2.492, 6.094], [2.203, 3.143, 12.255], [1.687, 5.853, 9.73], [6.43, 4.784, 8.738], [9.636, 6.04, 10.495], [9.149, 4.119, 7.751], [8.247, 7.867, 13.797], [2.651, 0.53, 7.629], [2.759, 9.759, 11.397], [9.586, 7.378, 6.737], [9.504, 0.503, 5.312], [8.792, 3.213, 5.312], [6.974, 1.133, 5.122], [3.103, 2.506, 11.111], [6.045, 9.573, 6.467], [4.342, 2.261, 10.143], [5.433, 1.809, 7.009], [8.686, 4.574, 6.257], [9.756, 0.637, 11.824], [8.21, 0.275, 12.314], [2.863, 5.794, 10.889], [1.196, 0.878, 8.263], [2.52, 2.556, 13.69], [10.424, 8.464, 5.84], [8.43, 2.293, 19.678], [6.498, 2.332, 17.889], [1.343, 2.25, 19.914], [8.12, 6.24, 18.412], [10.037, 0.901, 21.759], [3.033, 3.666, 19.481], [4.786, 7.545, 19.902], [0.779, 6.963, 16.427], [4.782, 1.081, 18.144], [10.095, 3.767, 19.468], [9.982, 9.081, 19.43], [6.492, 8.944, 19.455], [6.537, 4.68, 23.147], [2.856, 4.979, 17.708], [4.788, 8.632, 23.512], [4.795, 2.277, 19.88], [4.789, 7.264, 22.041], [10.032, 5.469, 18.292], [3.033, 3.43, 21.562], [6.537, 6.148, 21.753], [10.04, 3.43, 21.564], [10.037, 4.679, 23.15], [3.035, 0.901, 21.756], [8.163, 0.976, 18.03], [4.784, 3.383, 23.512], [1.29, 8.629, 23.513], [6.517, 5.038, 17.792], [10.036, 6.149, 21.757], [1.152, 7.586, 19.817], [1.289, 3.382, 23.524], [1.286, 0.572, 23.574], [8.287, 0.575, 23.573], [2.856, 9.374, 14.881], [8.283, 5.827, 23.571], [6.544, 3.428, 21.564], [4.788, 0.573, 23.566], [4.745, 4.806, 19.571], [4.788, 2.014, 22.04], [6.544, 8.677, 21.558], [1.378, 1.054, 18.167], [1.286, 7.264, 22.039], [1.286, 5.825, 23.571], [8.288, 7.266, 22.039], [1.404, 6.278, 18.314], [6.472, 10.281, 17.802], [1.39, 4.828, 19.806], [4.808, 10.109, 19.679], [10.078, 0.081, 17.902], [10.037, 9.926, 23.144], [3.067, 8.998, 19.45], [1.296, 10.06, 19.644], [8.177, 4.77, 19.773], [3.039, 6.15, 21.757], [6.539, 9.929, 23.143], [10.039, 8.678, 21.557], [8.234, 10.073, 19.623], [6.508, 3.638, 19.409], [8.264, 7.559, 19.943], [1.286, 2.017, 22.048], [8.289, 2.018, 22.046], [3.036, 9.925, 23.143], [8.292, 3.384, 23.523], [6.428, 7.557, 17.948], [0.934, 8.48, 12.964], [3.036, 4.678, 23.148], [6.541, 0.9, 21.754], [0.172, 2.842, 17.753], [4.789, 5.826, 23.574], [8.29, 8.632, 23.514], [4.714, 6.279, 18.147], [3.036, 8.677, 21.556], [3.081, 7.571, 18.003], [1.645, 1.357, 16.025], [3.111, -0.139, 17.879], [8.288, 9.356, 13.148], [5.226, 8.964, 15.74], [6.724, 1.925, 15.088], [1.663, 3.426, 16.263], [8.379, 1.193, 16.047], [8.569, 6.01, 16.258], [0.894, 4.604, 14.872], [4.665, 0.316, 12.958], [9.34, 3.944, 13.735], [0.186, 10.267, 14.73], [6.537, 5.603, 15.568], [2.439, 6.758, 14.468], [3.116, 2.426, 17.889], [4.714, 6.348, 16.066], [9.346, 7.986, 17.696], [3.318, 0.83, 14.589]]}, "run_times": ["melt and quench of 2 cells with the learned potential PET-MAD, 64 runs (162 atoms): 2,210 to 11,181 s each on 4 vCPUs (AMD EPYC, Intel Xeon).", "r²SCAN relaxation, 127 runs (162 atoms): 112 to 1,257 s each on 16 vCPUs (AMD EPYC, Intel Xeon).", "HSE06 single point, 4 runs (162 atoms): 539 to 985 s each on 16 vCPUs (AMD EPYC, Intel Xeon)."]}